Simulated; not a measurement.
{"material": "amorphous SiO₂/largely crystalline HfO₂ with an oxide layer of 75% Ta and 25% Y", "family": "dipole layers between amorphous silica and largely crystalline hafnia", "design": {"dopant": "Ta", "codopant": "Y", "share": 25}, "added_cations_1e14_per_cm2": {"Ta": 5.44, "Y": 1.81}, "method": "Learned potentials made this structure. NEP89 quenched the two films, and PET-MAD relaxed them, and then, with every mass set to 25 u, melted the middle of the stack at 5000 K, held it at 3200 K for 4.5 ps, cooled it to 1400 K in 9 ps and then to 100 K, and relaxed it. r²SCAN at 500 eV (PAW, Γ point, dipole correction) then relaxed it for up to 12 steps, towards 0.12 eV/Å. Atoms tagged 0 stayed where the potentials put them, and those tagged 2 moved as one body. The undoped stacks' and crystalline oxides' values were calculated beforehand in the DFT code, with the same PAW files. A threshold shift is the vacuum step of a blank, which is the same stack with a layer of HfO₂, less this stack's.", "check_against_measurements": "This method missed its check: for six elements, differences between mean shifts were 0.32 V off, where 0.25 was allowed and predicting no change gives 0.44. That supports a large change's direction, and not its size. The other quantities are unchecked. Measured with Y alone, in other stacks: −0.14 V for 0.1 nm of its oxide, and −0.22 V for 0.7 nm (Zheng et al., IEEE Transactions on Electron Devices, 2022).", "limits": "There is no silicon channel, gate metal or fixed charge, and the layer was put at the interface by hand. The potentials have no explicit long-range electrostatics. PET-MAD's energies favour large dipoles more than r²SCAN's do, so it probably exaggerates differences between layers. The slab's free faces can set its gap. The melt's height is fixed by an assumed volume for each oxide, which the added thickness mostly repeats.", "note": "This is one small glass. Its step scatters from glass to glass by 0.6 to 1.2 V, depending on the layer, so only the mean of many is a prediction. A state's shares are as the DFT code divides it among the atoms, and another division would give other shares.", "zero_of_the_shifts": "The blank only adds HfO₂ to HfO₂, which should shift nothing, yet its vacuum step lies 0.26 ± 0.05 V from that of the stack with no layer, for an unknown cause. So the zero of these shifts is unsure by about that much, and those from the blank were mostly more negative than the measured ones. This layer's mean shift is negative from the blank and positive from the stack with no layer, so the calculation doesn't show which way it moves a threshold.", "threshold_shift_of_all_cells_V": {"mean": -0.207, "standard_error": 0.069, "cells": 126, "mean_from_the_stack_with_no_layer": 0.056}, "r2SCAN": {"vacuum_step_hafnia_less_silica_eV": 0.06, "slab_gap_eV": 2.747, "highest_filled_state_shares": {"O": 0.95, "Si": 0.0, "Hf": 0.05, "Y": 0.0, "Ta": 0.0}, "lowest_empty_state_shares": {"O": 0.37, "Si": 0.01, "Hf": 0.03, "Y": 0.03, "Ta": 0.56}, "threshold_shift_V": -0.834, "largest_force_left_eV_per_angstrom": 0.089, "dopants": {"Ta": {"effective_coordination_number": 4.9, "oxygen_bond_angstrom": 1.932, "share_of_its_oxygens_on_Si": 0.34, "share_of_its_oxygens_on_Hf": 0.48}, "Y": {"effective_coordination_number": 5.28, "oxygen_bond_angstrom": 2.272, "share_of_its_oxygens_on_Si": 0.25, "share_of_its_oxygens_on_Hf": 0.33}}, "Si_O_Si_bridges": 41, "oxygens_on_one_Si": 14, "O_O_bonds": 0}, "structure_from_the_learned_potentials": {"cell_angstrom": [10.5, 10.5, 30.0], "elements": "O O O O O O Si O O O O Si O Si O O O O O O Si Si O O O Si O O Si Si O O Si O O O Si Si O O O Si O Si O Si O O O O O Si Si Si O O Si Si O Si O Si O Si O O O Si O O O Si O O O Hf O O O Hf Hf Hf O O O Hf Hf O O O O O O O O O O O Hf O O Hf O Hf O Hf O O Hf Hf O O Hf O O Hf Hf Hf O O O O O Hf Hf Hf O O O O O O Hf O O O Hf Hf O O Hf Hf O O Y O Ta O O O Ta Y O O Ta O O O O O O Ta Ta O O O Ta O O O", "tags": "10001101011011010100010001101011110100110100101110011000110110110010001012112222121121221212222111111221211221212112211222212111121221121112221211111111111111111111111111", "positions_angstrom": [[10.208, 8.214, 15.448], [0.661, 9.747, 8.315], [6.392, 0.08, 6.05], [7.056, 6.276, 7.94], [6.941, 5.104, 12.472], [6.612, 4.415, 9.88], [3.548, 4.322, 8.562], [5.461, 0.521, 14.697], [1.014, 5.761, 5.692], [1.112, 9.632, 10.806], [3.986, 9.322, 13.416], [2.032, 4.522, 5.991], [4.819, 3.756, 11.723], [6.229, 8.903, 9.947], [0.21, 8.219, 6.197], [8.569, 1.974, 9.547], [8.786, 9.761, 7.04], [3.66, 5.466, 9.682], [6.623, 9.384, 8.464], [3.448, 2.837, 9.209], [7.683, 5.137, 8.871], [4.072, 6.79, 10.528], [4.848, 4.446, 7.593], [6.923, 8.059, 6.115], [3.56, 4.6, 5.339], [10.384, 5.823, 9.596], [4.025, 1.561, 12.605], [0.083, 6.417, 8.104], [1.452, 0.032, 9.503], [8.781, 2.547, 8.065], [7.633, 8.696, 10.751], [2.133, 3.111, 11.513], [1.45, 8.086, 11.154], [2.85, 7.854, 10.403], [0.452, 0.403, 5.937], [9.96, 2.775, 11.592], [10.4, 6.648, 6.493], [6.131, 1.59, 6.618], [0.558, 4.336, 9.816], [4.241, 6.479, 12.081], [1.228, 3.154, 5.542], [0.791, 2.946, 10.654], [7.602, 1.926, 7.177], [0.953, 1.858, 6.503], [0.435, 6.913, 10.668], [5.069, 4.354, 5.986], [8.796, 5.743, 9.894], [5.373, 7.535, 9.895], [7.237, 2.576, 11.714], [2.431, 1.623, 7.113], [10.278, 2.245, 7.557], [0.968, 0.437, 16.162], [8.64, 1.932, 11.155], [3.51, 1.493, 8.305], [5.62, 2.829, 5.666], [5.017, 1.381, 7.771], [1.641, 4.404, 14.576], [6.398, 3.979, 11.438], [8.871, 6.285, 6.007], [3.492, 3.093, 12.37], [0.939, 1.548, 9.822], [7.275, 6.494, 6.348], [6.895, 4.041, 19.417], [8.2, 9.47, 12.054], [2.263, 4.556, 7.603], [8.531, 4.134, 7.933], [8.822, 0.414, 11.656], [10.399, 9.663, 6.87], [6.222, 5.468, 5.594], [3.064, 0.186, 9.114], [9.272, 8.51, 12.806], [7.186, 9.444, 6.929], [0.232, 3.605, 14.576], [4.055, 10.227, 24.648], [5.553, 9.589, 19.922], [5.937, 7.688, 20.45], [9.292, 2.58, 22.647], [7.551, 7.786, 24.603], [7.557, 10.229, 24.651], [5.802, 3.828, 24.231], [5.746, 2.878, 20.528], [7.554, 1.169, 23.126], [9.464, 8.049, 18.45], [7.388, 1.442, 20.998], [4.053, 2.534, 24.598], [9.896, 2.797, 16.191], [4.058, 6.414, 23.125], [9.304, 0.05, 22.837], [5.846, 7.127, 18.513], [4.052, 4.977, 24.656], [7.474, 6.541, 21.04], [2.298, 2.574, 22.646], [0.558, 4.974, 24.661], [9.299, 7.828, 22.645], [5.806, 0.051, 22.834], [0.774, 3.983, 20.729], [4.728, 3.681, 17.322], [5.87, 1.484, 18.791], [2.384, 2.858, 20.544], [9.189, 5.739, 19.329], [0.887, 1.289, 20.865], [5.807, 9.079, 24.223], [5.8, 2.577, 22.643], [0.652, 5.185, 19.261], [7.552, 4.978, 24.66], [7.364, 0.18, 19.593], [4.104, 3.904, 20.655], [0.548, 2.532, 24.601], [9.301, 3.828, 24.235], [9.221, 7.516, 20.438], [5.806, 5.298, 22.841], [7.801, 8.952, 20.452], [7.554, 6.417, 23.131], [3.966, 7.127, 20.889], [7.348, 5.889, 16.464], [2.308, 9.076, 24.224], [0.558, 6.411, 23.128], [9.276, 9.259, 17.033], [2.268, 4.395, 16.06], [2.314, 7.823, 22.639], [7.547, 2.535, 24.604], [4.061, 7.784, 24.596], [9.306, 5.301, 22.849], [4.14, 0.272, 19.2], [4.054, 1.165, 23.123], [6.021, 7.554, 16.642], [0.6, 6.571, 20.999], [0.369, 8.949, 20.584], [6.555, 3.691, 14.773], [0.563, 7.782, 24.595], [4.579, 10.116, 17.312], [2.306, 5.296, 22.838], [9.305, 9.08, 24.229], [8.004, 2.937, 16.87], [9.176, 0.258, 18.62], [0.556, 10.223, 24.654], [8.043, 4.724, 18.04], [0.666, 10.499, 19.463], [2.609, 9.487, 19.677], [2.302, 0.048, 22.835], [0.553, 1.164, 23.128], [2.304, 3.827, 24.231], [2.643, 1.617, 18.749], [5.807, 7.826, 22.639], [3.49, 7.141, 13.885], [4.119, 1.343, 20.951], [2.99, 3.096, 17.251], [3.715, 1.644, 16.114], [9.88, 0.654, 15.752], [0.889, 9.936, 17.425], [3.954, 10.199, 15.558], [5.944, 2.215, 16.336], [2.952, 3.906, 13.694], [6.941, 9.821, 13.018], [7.081, 5.376, 14.363], [8.954, 6.025, 14.119], [1.444, 7.946, 12.788], [1.209, 1.977, 16.667], [1.361, 5.985, 14.24], [5.396, 10.02, 10.865], [4.193, 8.246, 15.767], [5.169, 0.021, 12.706], [10.303, 7.32, 13.887], [1.936, 6.805, 18.954], [2.254, 4.051, 18.709], [5.666, 6.556, 14.661], [2.172, 7.78, 20.49], [2.053, 10.356, 15.13], [7.328, 9.024, 16.644], [10.102, 4.181, 17.611]]}, "structure_after_r2SCAN": {"cell_angstrom": [10.5, 10.5, 30.0], "elements": "O O O O O O Si O O O O Si O Si O O O O O O Si Si O O O Si O O Si Si O O Si O O O Si Si O O O Si O Si O Si O O O O O Si Si Si O O Si Si O Si O Si O Si O O O Si O O O Si O O O Hf O O O Hf Hf Hf O O O Hf Hf O O O O O O O O O O O Hf O O Hf O Hf O Hf O O Hf Hf O O Hf O O Hf Hf Hf O O O O O Hf Hf Hf O O O O O O Hf O O O Hf Hf O O Hf Hf O O Y O Ta O O O Ta Y O O Ta O O O O O O Ta Ta O O O Ta O O O", "tags": "10001101011011010100010001101011110100110100101110011000110110110010001012112222121121221212222111111221211221212112211222212111121221121112221211111111111111111111111111", "positions_angstrom": [[10.434, 8.116, 15.418], [0.661, 9.747, 8.315], [6.392, 0.08, 6.05], [7.056, 6.276, 7.94], [7.038, 4.976, 12.476], [6.646, 4.377, 9.878], [3.548, 4.322, 8.562], [5.68, 0.443, 14.677], [1.014, 5.761, 5.692], [1.174, 9.585, 10.8], [4.185, 9.222, 13.427], [2.032, 4.522, 5.991], [4.869, 3.672, 11.672], [6.328, 8.85, 9.955], [0.21, 8.219, 6.197], [8.604, 1.95, 9.535], [8.786, 9.761, 7.04], [3.688, 5.457, 9.678], [6.623, 9.384, 8.464], [3.448, 2.837, 9.209], [7.683, 5.137, 8.871], [4.16, 6.761, 10.528], [4.848, 4.446, 7.593], [6.923, 8.059, 6.115], [3.56, 4.6, 5.339], [10.411, 5.809, 9.601], [4.111, 1.467, 12.604], [0.083, 6.417, 8.104], [1.461, 0.015, 9.512], [8.781, 2.547, 8.065], [7.768, 8.635, 10.69], [2.177, 3.028, 11.53], [1.555, 8.048, 11.144], [2.953, 7.839, 10.384], [0.452, 0.403, 5.937], [9.979, 2.748, 11.6], [10.4, 6.648, 6.493], [6.131, 1.59, 6.618], [0.589, 4.321, 9.846], [4.349, 6.421, 12.068], [1.228, 3.154, 5.542], [0.822, 2.921, 10.679], [7.602, 1.926, 7.177], [0.953, 1.858, 6.503], [0.52, 6.884, 10.655], [5.069, 4.354, 5.986], [8.819, 5.738, 9.882], [5.478, 7.476, 9.899], [7.262, 2.467, 11.683], [2.431, 1.623, 7.113], [10.278, 2.245, 7.557], [1.236, 0.331, 16.206], [8.689, 1.867, 11.142], [3.51, 1.493, 8.305], [5.62, 2.829, 5.666], [5.017, 1.381, 7.771], [1.819, 4.332, 14.595], [6.452, 3.896, 11.43], [8.871, 6.285, 6.007], [3.569, 2.988, 12.351], [0.938, 1.527, 9.827], [7.275, 6.494, 6.348], [7.181, 3.887, 19.435], [8.342, 9.385, 12.014], [2.263, 4.556, 7.603], [8.531, 4.134, 7.933], [8.928, 0.348, 11.608], [10.399, 9.663, 6.87], [6.222, 5.468, 5.594], [3.064, 0.186, 9.114], [9.441, 8.446, 12.75], [7.186, 9.444, 6.929], [0.424, 3.512, 14.592], [4.348, 10.07, 24.656], [5.809, 9.441, 19.929], [6.226, 7.545, 20.467], [9.584, 2.424, 22.654], [7.844, 7.63, 24.61], [7.85, 10.073, 24.659], [6.095, 3.671, 24.238], [6.026, 2.725, 20.553], [7.846, 1.013, 23.133], [9.848, 7.926, 18.469], [7.663, 1.267, 21.001], [4.345, 2.378, 24.606], [10.13, 2.662, 16.21], [4.35, 6.258, 23.132], [9.597, -0.106, 22.845], [6.158, 6.948, 18.528], [4.344, 4.821, 24.664], [7.764, 6.398, 21.048], [2.59, 2.417, 22.653], [0.85, 4.817, 24.668], [9.592, 7.671, 22.653], [6.099, -0.105, 22.841], [1.046, 3.835, 20.7], [5.002, 3.602, 17.262], [6.129, 1.353, 18.789], [2.666, 2.726, 20.555], [9.469, 5.616, 19.325], [1.189, 1.137, 20.859], [6.099, 8.923, 24.231], [6.093, 2.421, 22.65], [0.94, 5.06, 19.252], [7.845, 4.822, 24.668], [7.609, 0.033, 19.586], [4.397, 3.755, 20.682], [0.84, 2.375, 24.609], [9.594, 3.672, 24.243], [9.507, 7.369, 20.461], [6.098, 5.142, 22.848], [8.076, 8.789, 20.405], [7.847, 6.261, 23.138], [4.255, 6.976, 20.893], [7.624, 5.715, 16.441], [2.601, 8.92, 24.231], [0.851, 6.255, 23.136], [9.551, 9.115, 17.06], [2.506, 4.311, 16.052], [2.606, 7.667, 22.646], [7.839, 2.379, 24.611], [4.354, 7.628, 24.604], [9.598, 5.145, 22.856], [4.396, 0.131, 19.212], [4.347, 1.009, 23.131], [6.282, 7.357, 16.663], [0.903, 6.412, 20.994], [0.659, 8.797, 20.657], [6.943, 3.482, 14.772], [0.855, 7.626, 24.603], [4.892, 9.968, 17.33], [2.598, 5.139, 22.846], [9.598, 8.924, 24.236], [8.268, 2.768, 16.955], [9.422, 0.106, 18.62], [0.848, 10.066, 24.662], [8.318, 4.583, 18.07], [0.907, 10.319, 19.507], [2.867, 9.354, 19.681], [2.595, -0.109, 22.842], [0.846, 1.007, 23.136], [2.596, 3.671, 24.238], [2.964, 1.534, 18.743], [6.1, 7.67, 22.646], [3.699, 7.024, 13.931], [4.407, 1.192, 20.953], [3.257, 3.007, 17.254], [3.985, 1.503, 16.184], [10.155, 0.52, 15.776], [1.176, 9.826, 17.461], [4.223, 10.08, 15.598], [6.218, 2.078, 16.399], [3.094, 3.823, 13.675], [7.09, 9.701, 12.988], [7.307, 5.206, 14.372], [9.132, 5.951, 14.05], [1.61, 7.878, 12.764], [1.468, 1.884, 16.679], [1.538, 5.906, 14.234], [5.511, 9.952, 10.874], [4.484, 8.125, 15.761], [5.324, -0.044, 12.724], [10.482, 7.246, 13.849], [2.23, 6.687, 18.944], [2.584, 3.968, 18.72], [5.83, 6.308, 14.698], [2.461, 7.632, 20.496], [2.327, 10.233, 15.18], [7.61, 8.802, 16.677], [10.381, 4.039, 17.616]]}, "run_times": ["melt and quench of 2 cells with the learned potential PET-MAD, 64 runs (170 atoms): 2,291 to 6,774 s each on 4 vCPUs (AMD EPYC, Intel Xeon).", "r²SCAN relaxation, 128 runs (170 atoms): 118 to 1,296 s each on 16 vCPUs (AMD EPYC, Intel Xeon).", "HSE06 single point, 4 runs (170 atoms): 442 to 1,157 s each on 16 vCPUs (AMD EPYC)."]}